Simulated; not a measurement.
{"formula": "VNi4Ga3", "space_group": "P4/mmm", "property": "Bader charges", "method": {"name": "r²SCAN, with Bader's analysis of the density", "program": "our DFT code", "known_error": "In our tests on over 100 crystals, our DFT code's and VASP's mean charges of an element differed by 0.01 e in the median, and by about 0.3 e at most, in perchlorates, where our DFT code's match a calculation with all the electrons."}, "notes": ["Sites are numbered by element in the order of the structure's list, and are given only where an element's atoms differ by 0.05 e or more.", "A Bader charge is not an oxidation state: in a salt it's usually smaller, and in an alloy it also counts how the atoms share the space.", "Our own script averages the atoms' charges, and gives any maximum of the density on a bond between two like atoms of a non-metal or metalloid to those atoms.", "Electrons between the atoms, as in an electride, count as an atom's unless the density has a maximum there.", "The remaining notes are on the crystal's structure and ground state.", "r²SCAN can give a metal moments that are too large, or that the real one lacks, and can choose the wrong order."], "caution": "The crystal's structure or ground state is in some doubt; see the notes after the results.", "structure": {"cell": {"a": 2.815, "c": 12.096}, "sites": [["V", "1a", 0, 0, 0], ["Ni", "2h", 0.5, 0.5, 0.1306], ["Ni", "2h", 0.5, 0.5, 0.3778], ["Ga", "1b", 0, 0, 0.5], ["Ga", "2g", 0, 0, 0.2521]], "relaxed_in": "r²SCAN", "starting_structure": "a calculated one from the Alexandria database"}, "values": {"mean_charges_e": {"V": 1.0, "Ni": -0.49, "Ga": 0.32}, "charges_of_unlike_sites_e": {"Ni1": -0.64, "Ni2": -0.34}, "mean_basin_volumes_Å3": {"V": 10.3, "Ni": 12.5, "Ga": 11.8}}, "ground_state": {"method": "r²SCAN", "program": "our DFT code", "energy_above_hull_meV_per_atom": 56, "magnetic_order": "antiferromagnetic", "kind_of_order_is_decided_in_this_method": false}, "notes_on_the_results": {"notes": ["The remaining notes are on the crystal's structure and ground state.", "The magnetic order is undecided, since the lowest states are too close to rank with confidence."]}, "run_times": {"this_property": ["Our DFT code, r²SCAN single point with Bader charges (16 atoms, 450 k-points, spin-polarised): 45 s on 16 vCPUs (AMD EPYC)."]}}